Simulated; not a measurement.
{"formula": "Y3CSb", "space_group": "Cmmm", "property": "plasma frequency and Fermi velocity", "method": {"name": "r²SCAN", "program": "The DFT code and BoltzTraP2 26.3.1", "known_error": "In our tests on 28 metals, its plasma frequencies missed the measured ones by 13% in the median and were mostly too high, most of all in the magnets Fe and FeSn, at 1.7 and 2.6 times the measured."}, "notes": ["BoltzTraP2 interpolated the bands from 406 irreducible k-points. The sums over the Fermi surface are at 300 K, without spin–orbit coupling. The plasma frequency is Drude's, unscreened. All electrons are taken to have one mean free path λ, which isn't calculated. Correlations that make electrons heavier are left out."], "caution": "The crystal's structure or ground state is in some doubt; see the notes after the results.", "structure": {"cell": {"a": 6.758, "b": 14.503, "c": 4.829}, "sites": [["Y", "4e", 0.25, 0.25, 0], ["Y", "4g", 0.2415, 0, 0], ["Y", "4j", 0, 0.1306, 0.5], ["C", "4i", 0, 0.1269, 0], ["Sb", "4j", 0, 0.3607, 0.5]], "relaxed_in": "r²SCAN", "starting_structure": "a calculated one from the Open Quantum Materials Database"}, "values": {"plasma_frequency_eV": 2.81, "rms_fermi_velocity_1e5_m_per_s": 3.93, "resistivity_times_mean_free_path_1e-16_ohm_m2": 25.5, "lowest_plasma_frequency_eV": 2.44, "highest_plasma_frequency_eV": 3.07, "resistivity_times_mean_free_path_along_best_axis_1e-16_ohm_m2": 21.9, "resistivity_times_mean_free_path_along_worst_axis_1e-16_ohm_m2": 33.2}, "ground_state": {"method": "r²SCAN", "program": "dft", "energy_above_hull_meV_per_atom": 43, "magnetic_order": "none"}, "notes_on_the_results": {"notes": ["The plasma frequency is 3.07 eV along c, 2.90 along a and 2.44 along b, with a root mean square of 2.81. On their own k-mesh, these sums have 0.46 states per eV and atom at the Fermi level.", "The resistivity times λ is 21.9 × 10⁻¹⁶ Ω m² along c, 23.9 along a and 33.2 along b, with a harmonic mean of 25.5.", "The remaining notes are on the crystal's structure and ground state.", "The crystal lies 43 meV per atom above another structure of this formula, one from OQMD in space group Cmcm."]}, "run_times": {"this_property": ["r²SCAN single point with band energies, 5 runs (10 atoms, 192 k-points): from 8 s (bands at 69 k-points) to 15 s (bands at 406 k-points) on 16 vCPUs (AMD EPYC), summing to 62 s.", "BoltzTraP2, band interpolation and Boltzmann transport, 3 runs (10 atoms, 6 bands): from 3 s (69 irreducible k-points) to 5 s (406 irreducible k-points) on 4 vCPUs (AMD EPYC), summing to 12 s.", "Together these used 17 vCPU-minutes."]}}